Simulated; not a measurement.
{"formula": "HfZr2Au", "space_group": "P4mm", "property": "electric field gradients and quadrupole couplings", "method": {"name": "r²SCAN", "program": "dft", "known_error": "These runs use's own PAW data, which differ from the ground state's."}, "notes": ["The gradients are for atoms at rest. Vzz is the tensor's principal value of largest size. A coupling is the size of eQVzz/h, for the isotope's tabulated quadrupole moment Q (Stone, IAEA, INDC(NDS)-0833, 2021). A site's number counts its element's sites in the structure's order.", "Spin–orbit coupling is left out, which can move the gradients at and beside Hf and Au. In our tests it moved some heavy elements' by next to nothing, and Bi's in Bi₂Se₃ by over half."], "caution": "Some of these results are doubtful; see the notes after them.", "values": {"sites": {"Hf": {"Vzz_1e21_V_per_m2": 7.98, "asymmetry": 0.0, "isotope": "177Hf", "quadrupole_coupling_size_MHz": 651, "highest_NQR_line_MHz": 139}, "Zr1": {"Vzz_1e21_V_per_m2": -0.05, "asymmetry": 0.0, "isotope": "91Zr", "quadrupole_coupling_size_MHz": 0.208, "highest_NQR_line_MHz": 0.062}, "Zr2": {"Vzz_1e21_V_per_m2": -1.0, "asymmetry": 0.0, "isotope": "91Zr", "quadrupole_coupling_size_MHz": 4.24, "highest_NQR_line_MHz": 1.27}, "Au": {"Vzz_1e21_V_per_m2": -21.0, "asymmetry": 0.0, "Vzz_axis": "along c", "isotope": "197Au", "quadrupole_coupling_size_MHz": 277, "highest_NQR_line_MHz": 139}}}, "structure": {"cell": {"a": 3.226, "c": 8.185}, "sites": [["Hf", "1a", 0, 0, 0], ["Zr", "1a", 0, 0, 0.4651], ["Zr", "1b", 0.5, 0.5, 0.74], ["Au", "1b", 0.5, 0.5, 0.2223]], "relaxed_in": "r²SCAN", "starting_structure": "a calculated one from the Alexandria database"}, "ground_state": {"method": "r²SCAN", "program": "dft", "energy_above_hull_meV_per_atom": 52, "magnetic_order": "none"}, "notes_on_the_results": {"notes": ["By Löwdin's projections in the DFT code, Au's d orbitals hold 9.55 electrons, and dxy + dx²−y² − (dxz + dyz)/2 − dz² is +0.02, with z along the axis of Vzz. These counts move charge from anions to cations, so they compare only between sites with like neighbours, and to about 0.03 electron. A positive imbalance makes Vzz more positive, but uneven p orbitals, which aren't counted, often outweigh it.", "The gradient at Au is less sure than the known error says. Those of linear gold(I) were 11 to 38% too small, and those of square-planar gold(III) up to 1.9 mm/s off, most of all where the measured one is near zero.", "At Hf, Zr1 and Zr2, a coarser mesh of k-points may change the gradient by up to a quarter, or by 0.04 × 10²¹ V/m² where it is small."]}, "run_times": {"this_property": ["r²SCAN single point with electric field gradients (4 atoms, 11,664 k-points): 3.1 min on 4 vCPUs (Intel Xeon).", "r²SCAN single point with electric field gradients on a coarser k-mesh as a check (4 atoms, 4,536 k-points): 2.3 min on 4 vCPUs (Intel Xeon).", "r²SCAN single point (4 atoms, 2,560 k-points): 47 s on 4 vCPUs (Intel Xeon).", "Together these used 25 vCPU-minutes."]}}